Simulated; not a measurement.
{"formula": "Mg5Ni6Ge", "space_group": "Immm", "property": "plasma frequency and Fermi velocity", "method": {"name": "r²SCAN", "program": "The DFT code and BoltzTraP2 26.3.1", "known_error": "In our tests on 28 metals, its plasma frequencies missed the measured ones by 13% in the median and were mostly too high, most of all in the magnets Fe and FeSn, at 1.7 and 2.6 times the measured."}, "notes": ["BoltzTraP2 interpolated the bands from 7774 irreducible k-points. The sums over the Fermi surface are at 300 K, without spin–orbit coupling. The plasma frequency is Drude's, unscreened. All electrons are taken to have one mean free path λ, which isn't calculated. Correlations that make electrons heavier are left out."], "caution": "The crystal's structure or ground state is in some doubt; see the notes after the results.", "values": {"plasma_frequency_eV": 4.97, "rms_fermi_velocity_1e5_m_per_s": 4.63, "resistivity_times_mean_free_path_1e-16_ohm_m2": 9.86, "lowest_plasma_frequency_eV": 4.74, "highest_plasma_frequency_eV": 5.39, "resistivity_times_mean_free_path_along_best_axis_1e-16_ohm_m2": 8.78, "resistivity_times_mean_free_path_along_worst_axis_1e-16_ohm_m2": 11.5}, "structure": {"cell": {"a": 4.252, "b": 5.917, "c": 12.745}, "sites": [["Mg", "2a", 0, 0, 0], ["Mg", "4i", 0, 0, 0.3222], ["Mg", "4j", 0.5, 0, 0.1638], ["Ni", "4h", 0, 0.222, 0.5], ["Ni", "8l", 0, 0.2666, 0.1562], ["Ge", "2d", 0.5, 0, 0.5]], "relaxed_in": "r²SCAN", "starting_structure": "a calculated one from the Alexandria database"}, "ground_state": {"method": "r²SCAN", "program": "dft", "energy_above_hull_meV_per_atom": 90, "magnetic_order": "none", "kind_of_order_is_decided_in_this_method": false}, "notes_on_the_results": {"notes": ["The plasma frequency is 5.39 eV along a, 4.76 along c and 4.74 along b, with a root mean square of 4.97. On their own k-mesh, these sums have 0.59 states per eV and atom at the Fermi level.", "The resistivity times λ is 8.78 × 10⁻¹⁶ Ω m² along a, 9.64 along b and 11.5 along c, with a harmonic mean of 9.86.", "The remaining notes are on the crystal's structure and ground state.", "The crystal's relaxation began in space group C2/m with 12 atoms in the primitive cell, and ended within 0.03 Å of the higher symmetry of space group Immm.", "The magnetic order is undecided, since the lowest states are too close to rank with confidence."]}, "run_times": {"this_property": ["r²SCAN single point with band energies, 18 runs (12 atoms, 320 k-points): from 12 s (bands at 358 k-points) to 45 s (bands at 972 k-points) on 16 vCPUs, summing to 8.0 min.", "BoltzTraP2, band interpolation and Boltzmann transport, 4 runs (12 atoms, 7 bands): from 7 s (138 irreducible k-points) to 53 s (2,714 irreducible k-points) on 4 vCPUs (AMD EPYC), summing to 80 s.", "BoltzTraP2, band interpolation and Boltzmann transport (12 atoms, 7 bands, 7,774 irreducible k-points): 2.5 min on 32 vCPUs (Intel Xeon).", "Together these used 3.5 vCPU-hours."]}}